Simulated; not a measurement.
{"formula": "Pa2O5H2", "space_group": "Cmmm", "property": "band gap", "method": {"name": "HSE06, without phonons or spin–orbit coupling, but for the values that name the coupling", "program": "dft", "known_error": "In our three tests on gaps that end in an empty f level, HSE06 without spin–orbit coupling lay 0 to 1.1 eV above the measured optical gap."}, "notes": ["The change that spin–orbit coupling makes to the gap is from HSE06 made self-consistent with it.", "Coordinates of k are in the reciprocal axes of the conventional cell.", "The remaining notes are on the crystal's structure and ground state.", "Few compounds of Pa have been made, so a missing competing phase is likelier than usual."], "structure": {"cell": {"a": 4.333, "b": 14.346, "c": 4.207}, "sites": [["Pa", "4i", 0, 0.1472, 0], ["O", "2a", 0, 0, 0], ["O", "4i", 0, 0.308, 0], ["O", "4j", 0, 0.1481, 0.5], ["H", "4j", 0, 0.4741, 0.5]], "relaxed_in": "r²SCAN", "starting_structure": "a calculated one from the Alexandria database"}, "values": {"band_gap_eV": 4.33, "gap_type": "direct", "valence_top_at": "Γ", "conduction_bottom_at": "Γ", "least_direct_gap_eV": 4.33, "band_gap_with_spin_orbit_eV": 3.85, "gap_type_with_spin_orbit": "indirect", "least_direct_gap_with_spin_orbit_eV": 3.91}, "ground_state": {"method": "r²SCAN", "program": "dft", "energy_above_hull_meV_per_atom": 75, "band_gap_eV": 2.98, "band_gap_with_spin_orbit_eV": 2.47, "magnetic_order": "none"}, "notes_on_the_results": {"notes": ["The conduction bands are as low at the zone-boundary point k = (0, 0, 0.5), to within 0.01 eV."]}, "run_times": {"this_property": ["HSE06 single point with band energies (9 atoms, 100 k-points, bands at 3 k-points): 43 s on 16 vCPUs (Intel Xeon).", "HSE06 single point (9 atoms, 32 k-points): 13 s on 16 vCPUs (Intel Xeon).", "HSE06+SOC single point (9 atoms, 32 k-points): 62 s on 16 vCPUs (Intel Xeon).", "Together these used 31 vCPU-minutes."]}}